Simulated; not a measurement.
{"formula": "Cs3Br2Cl", "space_group": "Immm", "property": "relaxed structure and formation energy", "method": {"name": "r²SCAN+rVV10", "program": "dft"}, "notes": ["A learned potential took the relaxation's first steps, and DFT finished it. No distortion of lower symmetry was looked for, except any that an order of spins or orbitals brings, so the crystal may be unstable against one.", "The hull is built from a list of measured and predicted phases of these elements, in the same method. Most of those were relaxed by a learned potential and then loosely by DFT, which in a few left the potential's cell as it was.", "A label such as Cs1 counts that element's sites, in the structure's order.", "The formation energy is relative to bcc Cs, solid Br₂ and Cl₂ molecules.", "The gap of a halide in r²SCAN+rVV10 is typically 25 to 35% too narrow, by our tests."], "caution": "Some of these results are doubtful; see the notes after them.", "values": {"formation_energy_eV_per_atom": -2.109, "energy_above_hull_meV_per_atom": 44, "cohesive_energy_eV_per_atom": 3.21, "band_gap_eV": 4.92, "gap_is_direct": true, "least_direct_gap_eV": 4.92, "density_g_per_cm3": 3.64, "volume_Å3_per_atom": 45.19, "magnetic_order": "none", "dimensions_of_bonding": 3, "is_polar": false, "nearest_neighbours_Å": {"Cs–Cl": 3.48, "Cs–Br": 3.57}, "neighbours": {"Cs1": "2 Cl at 3.57 Å and 4 Br at 3.59 Å [CsCl₂Br₄ octahedron]", "Cs2": "2 Cl at 3.48 Å and 4 Br (2 at 3.57 and 2 at 3.62 Å) [CsCl₂Br₄ octahedron]", "Br": "6 Cs (2 at 3.57, 2 at 3.59 and 2 at 3.62 Å)", "Cl": "6 Cs (4 at 3.48 and 2 at 3.57 Å)"}, "lowest_mixture_of_other_formulas": [{"formula": "CsBr", "space_group": "Pm-3m", "share_of_atoms": 0.667, "formation_energy_eV_per_atom": -2.06, "structure_is_from": "the Materials Project"}, {"formula": "CsCl", "space_group": "Pm-3m", "share_of_atoms": 0.333, "formation_energy_eV_per_atom": -2.341, "structure_is_from": "the Materials Project"}], "energy_above_that_mixture_meV_per_atom": 44}, "structure": {"cell": {"a": 5.032, "b": 7.132, "c": 15.111}, "sites": [["Cs", "2a", 0, 0, 0], ["Cs", "4i", 0, 0, 0.3413], ["Br", "4j", 0.5, 0, 0.1692], ["Cl", "2d", 0.5, 0, 0.5]], "relaxed_in": "r²SCAN+rVV10", "before_relaxation": {"source": "a calculated one from the Alexandria database", "space_group": "Immm", "cell": {"a": 5.129, "b": 7.285, "c": 15.494}, "sites": [["Cs", "2a", 0, 0, 0], ["Cs", "4i", 0, 0, 0.3427], ["Br", "4j", 0.5, 0, 0.1687], ["Cl", "2d", 0.5, 0, 0.5]]}}, "notes_on_the_results": {"notes": ["Another structure of this formula, one from OQMD in space group P-3m1, lies 2 meV per atom below the crystal, which counts as a tie, and has nearly the same volume.", "No moments survive from a start with parallel spins.", "The band gap is direct, at Γ."], "on_the_method": {"known_error": "On compounds with a large volume per atom in our tests, it missed measured formation enthalpies by 0.06 eV per atom and volumes by 1.7% on average. Its competing phases and elements may have used any of our builds. Put on one zero, their energies agreed within 0.13 meV per atom in nine of ten, but about one magnetic run in fifty ended in another state."}}, "run_times": {"relaxation_and_ground_state": ["The learned potential PET-MAD, first guess at the structure, which DFT may not use (6 atoms): 7 s on 4 vCPUs (AMD EPYC).", "r²SCAN+rVV10 single point (6 atoms, 48 k-points, spin-polarised): 19 s on 4 vCPUs (Intel Xeon).", "r²SCAN+rVV10 relaxation (6 atoms, 48 k-points, 5 steps): 12 s on 4 vCPUs (Intel Xeon).", "r²SCAN+rVV10 relaxation (6 atoms, 144 k-points, 2 steps): 9 s on 16 vCPUs (Intel Xeon).", "r²SCAN+rVV10 single point with band energies, 2 runs (6 atoms, 48 k-points): 13 s (bands at 11 k-points) and 21 s (bands at 42 k-points) on 4 vCPUs (Intel Xeon).", "Together these used 7.2 vCPU-minutes."]}}